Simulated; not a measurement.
{"material": "amorphous SiO₂/largely crystalline HfO₂ with an oxide layer of 75% Ge and 25% Th", "family": "dipole layers between amorphous silica and largely crystalline hafnia", "design": {"dopant": "Ge", "codopant": "Th", "share": 25}, "added_cations_1e14_per_cm2": {"Ge": 5.44, "Th": 1.81}, "method": "Learned potentials made this structure. NEP89 quenched the two films, and PET-MAD relaxed them, and then, with every mass set to 25 u, melted the middle of the stack at 5000 K, held it at 3200 K for 4.5 ps, cooled it to 1400 K in 9 ps and then to 100 K, and relaxed it. r²SCAN at 500 eV (PAW, Γ point, dipole correction) then relaxed it for up to 12 steps, towards 0.12 eV/Å. Atoms tagged 0 stayed where the potentials put them, and those tagged 2 moved as one body. The undoped stacks' and crystalline oxides' values were calculated beforehand in the DFT code, with the same PAW files. A threshold shift is the vacuum step of a blank, which is the same stack with a layer of HfO₂, less this stack's.", "check_against_measurements": "This method missed its check: for six elements, differences between mean shifts were 0.32 V off, where 0.25 was allowed and predicting no change gives 0.44. That supports a large change's direction, and not its size. The other quantities are unchecked. No measured shift was compared for Ge. No measured shift was compared for Th.", "limits": "There is no silicon channel, gate metal or fixed charge, and the layer was put at the interface by hand. The potentials have no explicit long-range electrostatics. PET-MAD's energies favour large dipoles more than r²SCAN's do, so it probably exaggerates differences between layers. The slab's free faces can set its gap. The melt's height is fixed by an assumed volume for each oxide, which the added thickness mostly repeats.", "note": "This is one small glass. Its step scatters from glass to glass by 0.6 to 1.2 V, depending on the layer, so only the mean of many is a prediction. A state's shares are as the DFT code divides it among the atoms, and another division would give other shares.", "zero_of_the_shifts": "The blank only adds HfO₂ to HfO₂, which should shift nothing, yet its vacuum step lies 0.26 ± 0.05 V from that of the stack with no layer, for an unknown cause. So the zero of these shifts is unsure by about that much, and those from the blank were mostly more negative than the measured ones. This layer's mean shift is negative from the blank and positive from the stack with no layer, so the calculation doesn't show which way it moves a threshold.", "threshold_shift_of_all_cells_V": {"mean": -0.106, "standard_error": 0.07, "cells": 124, "mean_from_the_stack_with_no_layer": 0.166}, "r2SCAN": {"vacuum_step_hafnia_less_silica_eV": -1.371, "slab_gap_eV": 4.023, "highest_filled_state_shares": {"O": 0.95, "Si": 0.0, "Hf": 0.04, "Ge": 0.0, "Th": 0.0}, "lowest_empty_state_shares": {"O": 0.42, "Si": 0.01, "Hf": 0.51, "Ge": 0.04, "Th": 0.01}, "threshold_shift_V": 0.005, "largest_force_left_eV_per_angstrom": 0.095, "dopants": {"Ge": {"effective_coordination_number": 3.99, "oxygen_bond_angstrom": 1.764, "share_of_its_oxygens_on_Si": 0.33, "share_of_its_oxygens_on_Hf": 0.48}, "Th": {"effective_coordination_number": 5.71, "oxygen_bond_angstrom": 2.353, "share_of_its_oxygens_on_Si": 0.15, "share_of_its_oxygens_on_Hf": 0.69}}, "Si_O_Si_bridges": 42, "oxygens_on_one_Si": 12, "O_O_bonds": 0}, "structure_from_the_learned_potentials": {"cell_angstrom": [10.5, 10.5, 29.0], "elements": "O O O O O Si Si O Si Si Si Si O O O O O O Si O O O Si O Si Si O Si Si O O O O O O Si O O O O Si O O O O Si Si Si O O O Si Si Si O O O O O O O Si O O O Si O O Si Si O O Hf O O O Hf Hf O O O O Hf O O Hf O O Hf O Hf O O O Hf O O O O O Hf Hf O O O O O O O Hf O O O O O O O Hf Hf Hf Hf O O O O O Hf O O Hf Hf O O Hf Hf O O Hf Hf O Hf Hf O O O O Ge O Ge O O O Ge O O Ge O Th Th O O Ge O O O O O Ge", "tags": "000111011101001011000011101100111010001100010100101011000010011110001111122112112121112111222211122221122222211211121122211122222212112112111221111111111111111111111111", "positions_angstrom": [[0.65, 7.372, 8.46], [7.923, 1.244, 8.689], [8.606, 9.774, 5.676], [8.843, 7.025, 18.398], [2.401, 0.758, 10.997], [7.495, 7.25, 9.758], [7.054, 9.508, 6.118], [5.269, 6.889, 12.432], [7.996, 2.86, 9.038], [6.519, 5.924, 12.226], [3.577, 5.791, 7.051], [4.337, 8.149, 12.885], [9.646, 9.429, 7.983], [1.666, 3.479, 5.124], [8.984, 7.834, 9.978], [0.365, 2.667, 7.222], [8.021, 1.984, 11.951], [10.415, 2.974, 12.484], [6.63, 6.561, 6.854], [2.725, 1.775, 6.745], [2.504, 6.864, 6.452], [7.392, 6.573, 8.298], [2.948, 2.229, 11.323], [2.559, 2.372, 12.928], [5.514, 3.664, 10.874], [6.426, 0.661, 8.426], [5.559, 0.326, 9.756], [9.484, 2.286, 11.35], [10.016, 9.482, 6.415], [9.395, 3.806, 5.351], [10.287, 1.015, 10.765], [9.194, 3.233, 10.059], [4.389, 9.181, 11.604], [0.58, 0.2, 6.232], [6.784, 10.068, 12.003], [1.262, 1.297, 7.235], [8.175, 3.65, 7.664], [7.003, 2.709, 5.425], [8.016, 7.222, 15.777], [2.234, 5.834, 11.11], [0.353, 3.848, 6.075], [1.536, 0.612, 8.664], [5.041, 6.431, 7.142], [4.569, 2.423, 11.389], [3.737, 4.37, 6.305], [2.32, 6.014, 12.752], [5.783, 1.675, 5.734], [3.136, 2.977, 5.74], [6.38, 8.37, 10.048], [4.432, 2.27, 5.007], [1.013, 3.524, 14.967], [7.929, 3.869, 6.077], [2.968, 4.907, 10.007], [1.09, 0.276, 10.173], [6.676, 9.743, 7.691], [6.801, 7.912, 5.949], [5.627, 1.62, 7.368], [6.175, 0.134, 5.292], [7.23, 6.04, 10.789], [0.434, 5.36, 6.692], [0.163, 8.031, 5.999], [10.224, 8.467, 9.177], [0.704, 9.218, 10.23], [4.572, 4.804, 10.241], [2.835, 7.54, 13.01], [0.928, 6.899, 6.905], [2.892, 5.455, 8.482], [7.207, 5.324, 5.967], [5.751, 9.625, 10.848], [1.68, 2.698, 19.997], [2.399, 3.368, 10.294], [7.617, 6.219, 13.334], [9.57, 2.224, 18.478], [1.622, 0.142, 21.98], [10.367, 8.247, 23.99], [6.956, 7.081, 20.348], [8.356, 0.366, 16.123], [3.37, 1.559, 22.464], [0.286, 9.718, 19.951], [0.119, 2.212, 20.352], [6.871, 0.189, 23.935], [2.72, 1.509, 15.775], [10.368, 6.807, 22.467], [1.444, 7.653, 18.554], [0.83, 5.862, 13.436], [8.488, 5.502, 19.793], [5.118, 7.922, 22.177], [2.712, 9.104, 16.074], [3.213, 1.98, 17.66], [5.058, 2.436, 18.949], [5.119, 9.395, 23.565], [8.63, 5.394, 21.981], [3.369, 0.19, 23.937], [8.616, 7.92, 22.179], [1.276, 0.039, 16.074], [2.72, 1.39, 20.141], [1.884, 0.253, 18.03], [6.865, 8.248, 23.993], [5.118, 2.673, 22.173], [6.87, 5.438, 23.936], [5.119, 4.145, 23.564], [1.798, 6.014, 19.647], [6.323, 9.586, 19.38], [10.372, 5.438, 23.94], [3.369, 5.44, 23.938], [3.37, 8.25, 23.991], [8.63, 0.142, 21.981], [1.621, 5.392, 21.981], [10.371, 0.188, 23.938], [1.873, 7.265, 16.669], [1.359, 2.791, 18.361], [8.619, 2.671, 22.178], [3.473, 6.728, 20.403], [8.749, 9.345, 17.459], [7.027, 4.102, 20.29], [1.618, 7.92, 22.18], [4.884, 8.852, 14.231], [4.731, 9.225, 16.186], [3.367, 6.81, 22.466], [6.866, 6.809, 22.467], [1.619, 9.395, 23.566], [8.214, 0.944, 19.389], [6.509, 10.189, 16.512], [5.251, 5.604, 18.836], [5.124, 0.146, 21.98], [10.371, 2.998, 23.988], [8.619, 9.394, 23.566], [6.867, 2.999, 23.99], [1.622, 2.67, 22.176], [1.621, 4.144, 23.565], [6.281, 0.876, 18.321], [3.371, 2.998, 23.99], [7.672, 1.919, 17.173], [4.496, 5.576, 16.953], [6.868, 1.561, 22.465], [10.34, 6.301, 20.387], [3.473, 6.59, 15.646], [8.622, 4.144, 23.565], [5.046, 7.946, 19.596], [10.142, 1.142, 16.814], [5.136, 4.135, 20.109], [10.37, 1.557, 22.464], [5.12, 5.395, 21.979], [2.741, 3.96, 20.125], [6.06, 5.067, 15.49], [2.625, 5.584, 17.833], [7.613, 5.711, 14.995], [6.58, 3.221, 9.771], [1.997, 10.121, 19.714], [0.217, 8.594, 16.103], [6.063, 4.322, 12.284], [0.226, 6.094, 16.214], [7.169, 0.906, 13.036], [5.872, 1.747, 13.858], [0.66, 0.669, 14.225], [0.94, 2.275, 13.728], [8.304, 0.321, 14.186], [8.659, 9.176, 19.789], [4.38, 3.256, 14.358], [4.448, 0.385, 17.49], [8.927, 4.538, 14.923], [9.315, 7.717, 16.844], [4.927, 7.78, 17.57], [4.102, 3.585, 16.589], [3.341, 4.892, 13.335], [3.495, 9.258, 19.878], [9.204, 4.121, 18.593], [0.112, 5.032, 14.819]]}, "structure_after_r2SCAN": {"cell_angstrom": [10.5, 10.5, 29.0], "elements": "O O O O O Si Si O Si Si Si Si O O O O O O Si O O O Si O Si Si O Si Si O O O O O O Si O O O O Si O O O O Si Si Si O O O Si Si Si O O O O O O O Si O O O Si O O Si Si O O Hf O O O Hf Hf O O O O Hf O O Hf O O Hf O Hf O O O Hf O O O O O Hf Hf O O O O O O O Hf O O O O O O O Hf Hf Hf Hf O O O O O Hf O O Hf Hf O O Hf Hf O O Hf Hf O Hf Hf O O O O Ge O Ge O O O Ge O O Ge O Th Th O O Ge O O O O O Ge", "tags": "000111011101001011000011101100111010001100010100101011000010011110001111122112112121112111222211122221122222211211121122211122222212112112111221111111111111111111111111", "positions_angstrom": [[0.65, 7.372, 8.46], [7.923, 1.244, 8.689], [8.606, 9.774, 5.676], [9.598, 7.123, 18.318], [2.584, 0.774, 10.915], [7.566, 7.244, 9.752], [7.054, 9.508, 6.118], [5.665, 6.93, 12.555], [8.084, 2.848, 9.044], [6.838, 5.894, 12.27], [3.577, 5.791, 7.051], [4.739, 8.187, 13.001], [9.646, 9.429, 7.983], [1.666, 3.479, 5.124], [9.035, 7.862, 9.982], [0.365, 2.667, 7.222], [8.162, 2.077, 11.953], [10.54, 3.051, 12.544], [6.63, 6.561, 6.854], [2.725, 1.775, 6.745], [2.504, 6.864, 6.452], [7.392, 6.573, 8.298], [3.091, 2.251, 11.297], [2.698, 2.353, 12.895], [5.654, 3.724, 10.894], [6.426, 0.661, 8.426], [5.621, 0.33, 9.788], [9.634, 2.349, 11.378], [10.016, 9.482, 6.415], [9.395, 3.806, 5.351], [10.475, 1.057, 10.897], [9.346, 3.19, 10.007], [4.654, 9.235, 11.739], [0.58, 0.2, 6.232], [7.112, 10.102, 11.903], [1.262, 1.297, 7.235], [8.175, 3.65, 7.664], [7.003, 2.709, 5.425], [8.814, 7.431, 15.566], [2.492, 5.949, 11.133], [0.353, 3.848, 6.075], [1.536, 0.612, 8.664], [5.041, 6.431, 7.142], [4.703, 2.486, 11.415], [3.737, 4.37, 6.305], [2.669, 6.088, 12.771], [5.783, 1.675, 5.734], [3.136, 2.977, 5.74], [6.454, 8.358, 10.053], [4.432, 2.27, 5.007], [1.478, 3.596, 14.958], [7.929, 3.869, 6.077], [3.104, 4.956, 10.015], [1.204, 0.29, 10.2], [6.676, 9.743, 7.691], [6.801, 7.912, 5.949], [5.627, 1.62, 7.368], [6.175, 0.134, 5.292], [7.396, 6.01, 10.771], [0.434, 5.36, 6.692], [0.163, 8.031, 5.999], [10.266, 8.497, 9.183], [0.764, 9.243, 10.225], [4.713, 4.832, 10.202], [3.236, 7.577, 13.13], [0.928, 6.899, 6.905], [2.892, 5.455, 8.482], [7.207, 5.324, 5.967], [5.951, 9.653, 10.876], [2.49, 2.795, 19.974], [2.517, 3.426, 10.324], [8.072, 6.11, 13.252], [10.342, 2.321, 18.495], [2.482, 0.218, 21.931], [11.226, 8.323, 23.941], [7.786, 7.18, 20.303], [9.134, 0.473, 16.01], [4.23, 1.635, 22.414], [1.067, 9.865, 19.913], [0.928, 2.335, 20.344], [7.731, 0.265, 23.886], [3.374, 1.631, 15.737], [11.228, 6.883, 22.418], [2.35, 7.85, 18.587], [1.189, 5.978, 13.467], [9.316, 5.607, 19.727], [5.978, 7.998, 22.127], [3.458, 9.244, 16.107], [4.009, 2.11, 17.682], [5.861, 2.541, 18.892], [5.979, 9.471, 23.516], [9.49, 5.469, 21.932], [4.229, 0.266, 23.887], [9.476, 7.995, 22.13], [1.994, 0.153, 16.118], [3.534, 1.487, 20.081], [2.681, 0.365, 18.016], [7.725, 8.324, 23.944], [5.978, 2.749, 22.124], [7.73, 5.514, 23.886], [5.979, 4.221, 23.515], [2.621, 6.145, 19.61], [7.129, 9.672, 19.301], [11.232, 5.514, 23.891], [4.229, 5.516, 23.889], [4.23, 8.325, 23.942], [9.49, 0.218, 21.932], [2.481, 5.468, 21.932], [11.231, 0.263, 23.889], [2.621, 7.407, 16.672], [2.139, 2.884, 18.344], [9.479, 2.746, 22.129], [4.331, 6.798, 20.36], [9.47, 9.45, 17.396], [7.859, 4.21, 20.243], [2.478, 7.996, 22.131], [5.436, 8.944, 14.24], [5.478, 9.347, 16.187], [4.227, 6.886, 22.416], [7.726, 6.885, 22.418], [2.479, 9.471, 23.517], [8.945, 1.076, 19.409], [7.284, 10.295, 16.454], [6.052, 5.67, 18.761], [5.984, 0.222, 21.931], [11.231, 3.074, 23.939], [9.479, 9.47, 23.516], [7.727, 3.075, 23.94], [2.482, 2.746, 22.127], [2.481, 4.22, 23.516], [7.079, 0.974, 18.245], [4.231, 3.074, 23.941], [8.47, 1.993, 17.118], [5.212, 5.661, 16.91], [7.728, 1.636, 22.416], [11.162, 6.423, 20.324], [4.186, 6.718, 15.628], [9.482, 4.22, 23.516], [5.861, 8.045, 19.556], [10.886, 1.182, 16.923], [5.97, 4.241, 20.063], [11.23, 1.633, 22.415], [5.98, 5.471, 21.93], [3.57, 4.047, 20.067], [6.752, 5.303, 15.607], [3.304, 5.682, 17.796], [8.234, 5.885, 14.966], [6.704, 3.24, 9.806], [2.796, 10.18, 19.671], [0.983, 8.725, 16.109], [6.25, 4.339, 12.3], [0.9, 6.249, 16.271], [7.428, 0.897, 13.028], [6.085, 1.638, 13.848], [0.916, 0.798, 14.413], [1.118, 2.363, 13.743], [8.691, 0.454, 14.098], [9.433, 9.29, 19.743], [4.576, 3.17, 14.305], [5.22, 0.533, 17.408], [9.494, 4.673, 15.053], [10.046, 7.828, 16.763], [5.658, 7.888, 17.552], [4.745, 3.682, 16.525], [3.627, 4.904, 13.305], [4.322, 9.368, 19.874], [10.026, 4.234, 18.534], [0.659, 5.158, 14.917]]}, "run_times": ["melt and quench of 2 cells with the learned potential PET-MAD, 64 runs (168 atoms): 2,076 to 5,942 s each on 4 vCPUs (AMD EPYC, Intel Xeon).", "r²SCAN relaxation, 127 runs (168 atoms): 163 to 1,431 s each on 16 vCPUs (AMD EPYC, Intel Xeon).", "HSE06 single point, 4 runs (168 atoms): 518 to 877 s each on 16 vCPUs (AMD EPYC, Intel Xeon)."]}